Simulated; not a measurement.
{"formula": "Ba2OSe", "space_group": "Pmn2_1", "property": "point defect", "of": {"defect": "interstitial H"}, "method": {"name": "HSE06 supercell at one k-point, with the atoms held where r²SCAN+rVV10 left them after a search in PBEsol, and corrected for its size", "program": "VASP 6.6.1, with our DFT code for the band gap and the permittivities, and pydefect 0.10.1 for the correction", "known_error": "Hydrogen's levels were 0.09 eV from measured ones on average in eight semiconductors."}, "notes": ["Charges from +1 to −1 were calculated, in a supercell of 48 atoms whose images lie 10.7 Å apart. There, at one mean-value k-point, away from Γ, VASP relaxed eleven defect structures with PBEsol, and then, with r²SCAN+rVV10, the best at each charge that the defect held. A relaxation stops, often at its first step in the second functional, once it is predicted to gain under 4 meV more in the first or 8 meV in the second, and that gain is counted. One that runs out of steps may have up to 50 meV left. The size correction (after Kumagai and Oba) uses a static permittivity of 13 to 22 by axis.", "Only its likeliest places were calculated, so a lower one may have been missed. Only the nearest neighbours are listed, so longer bonds may be left out.", "The remaining notes are on the crystal's structure and ground state.", "The gap in r²SCAN+rVV10 is typically 20 to 30% too narrow, by our tests."], "caution": "Some of these results are doubtful; see the notes after them.", "values": {"host_band_gap_eV": 2.9, "stable_charges": [1, -1], "transition_levels": [{"charges": "+1/-1", "above_valence_band_eV": 2.17, "below_conduction_band_eV": 0.73}]}, "structure": {"cell": {"a": 4.107, "b": 8.483, "c": 6.553}, "sites": [["Ba", "2a", 0, 0.07, 0], ["Ba", "2a", 0, 0.6508, 0.0856], ["O", "2a", 0, 0.1251, 0.6207], ["Se", "2a", 0, 0.6479, 0.5933]], "relaxed_in": "r²SCAN+rVV10", "starting_structure": "a calculated one from the Open Quantum Materials Database"}, "ground_state": {"method": "r²SCAN+rVV10", "program": "our DFT code", "energy_above_hull_meV_per_atom": 104, "magnetic_order": "none"}, "notes_on_the_results": {"notes": ["VASP then ran HSE06 on three of the defect's structures and on the perfect cell, with the atoms held. Those are the states that were stable in r²SCAN or might become so, and the hybrid hasn't tested any other charge. The valence-band top is the perfect cell's highest level, moved by r²SCAN's step from its k-point to the true top, and the gap of 2.9 eV is HSE06's by our DFT code.", "As the Fermi level rises through the gap, the defect's charge goes from +1 to −1. (+1/−1) lies 2.17 eV above the valence-band top and 0.73 eV below the conduction-band bottom. It takes more than one electron at once (negative U), and there the charge 0 lies 0.71 eV higher by a hydrogen-like estimate.", "Counting from the valence-band top, the study from r²SCAN+rVV10's energies, in the same gap, has (+1/−1) at 2.08 eV.", "At a charge of +1, it has 1 O at 0.98 Å. At a charge of −1, it has 4 Ba at 2.37 to 2.46 Å and 2 O at 2.67 Å.", "HSE06 often makes so wide a gap too narrow, by a few tenths of an eV or, in the widest, by over 2 eV, so levels may lie further from one edge or both than is given, and one just inside the true gap may be missed.", "The remaining notes are on the crystal's structure and ground state.", "Another structure of this formula, one built by analogy with a form of Ba₂OTe, in space group P4/nmm, lies 75 meV per atom below the crystal."]}, "run_times": {"this_property": ["Our DFT code, r²SCAN single point, 2 runs (8 atoms): 15 s (54 k-points) and 27 s (168 k-points) on 4 vCPUs (Intel Xeon).", "Our DFT code, r²SCAN single point with band energies, 3 runs (8 atoms): from 15 s (54 k-points, bands at 4 k-points) to 45 s (54 k-points, bands at 84 k-points) on 4 vCPUs (Intel Xeon), summing to 77 s.", "Our DFT code, HSE06 single point with band energies (8 atoms, 54 k-points, bands at 4 k-points): 80 s on 16 vCPUs (Intel Xeon).", "Our DFT code, r²SCAN DFPT Γ-point phonons, permittivity and Born charges with their ground state (8 atoms, 72 k-points, further k-points of its own for the field's response): 55 s on 16 vCPUs (Intel Xeon).", "pydefect, finite-size charge corrections, 13 runs: 2 s each on 4 vCPUs (AMD EPYC), summing to 26 s.", "Its runs, timed or not, include those on the perfect crystal, and the semilocal search for the defect's structures."]}}